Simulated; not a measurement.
{"material": "MoTe2", "space_group": "P2_1/m (11)", "method": "Plane-wave PAW DFT in our DFT code, on a perfect, fully ordered crystal, which may really be disordered, or stable only at another pressure or temperature. The main method, r²SCAN, relaxed it at 0 K within its space group, and searched its primitive cell for a lower electronic or magnetic state. Its Fermi surface is in r²SCAN, PBEsol, LAK (the meta-GGA of Lebeda, Aschebrock and Kümmel), HSE06 and r²SCAN with spin–orbit coupling, all from that structure and any moments, with no further search. Spin–orbit coupling is left out unless it's named. The interpolated bands were cut into sheets at a row of energies, for a thermal mean at 295 K, and Chambers's formula was summed over the electrons' semiclassical orbits on them, without magnetic breakdown. Except in any section on phonons, the scattering isn't calculated. Every state is assumed to have either the same mean free path λ or the same relaxation time, whose size then cancels from the weak-field Hall coefficient.", "definitions": "The Hall tensor R is that of E = (R B) × J, and is negative for electrons. Its mean is a third of its trace. The Hall density is 1/|eR|, from that mean, and counts the carriers only for a single round pocket. ρλ is the resistivity times an equal path, and its mean is that of the mean conductivity. The Hall mobility is the size of the mean R over the mean resistivity, so in an anisotropic metal it mixes directions. It's left out where the anisotropy is extreme, or puts it above the mobility for every choice of axes. The ballistic conductance is per area of the named plane. x lies along a, y in the plane of a and b, and z at right angles to both.", "tests": "Our tests, as shares of a Hall tensor's largest component (or of 0.5e-10 m³/C, if that is more), for assumed scattering: in the main method, finer meshes and sheets moved about 4,000 metals' tensors at 0 K by a median 0.3%, about one in 100 by over 10%, and the worst by 56%. Our own sum over the triangles stands in for the orbits where the usual sheets failed, where ρλ differs over tenfold between directions, or where the tensors at 0 and 295 K lie very far apart. In PBEsol, VASP with BoltzTraP2 repeated 131 cells of up to 8 atoms within a median 2.5% for equal paths and 5% for equal times, though a tenth were over about 20% off, and the worst 73%. The finer settings moved the mean transverse magnetoresistance at 100 T nm by a median 0.3% of itself and up to 20%, where it's over 0.001%. HSE06's k-mesh is twice as coarse as the others', and neither it nor the phonons' meshes were tested.", "lab_check": "Our Hall coefficients missed their lab check, which was fixed beforehand for equal paths. In 15 nonmagnetic compounds at room temperature, two of them silicides and none an aluminide, the main method's differed from the measured ones by a median 59%, with one sign wrong, and 5 of 14 elements' signs were wrong too. For equal times the compounds' differed by 57%, with no sign wrong. With the phonons' own scattering they differed by 39%, with no sign wrong, in the 14 that gave a value. Most of the measurements are of films or were read off figures, and three doubtful ones were left out. Other studies of three of our worst misses, which we looked for only afterwards, differ from those used by up to tenfold and lie nearer to ours, so these figures may overstate our errors up to twofold.", "doubts": ["Dispersion may matter to its structure, and was left out, so any weakly bound layers or chains may lie too far apart.", "Some of these results are doubtful; see the notes after them."], "with_the_phonons'_scattering": "Its phonons weren't calculated, so its stability is unchecked too.", "Hall_coefficient_at_295_K_for_assumed_scattering_1e-10_m3_C": {"r²SCAN": {"equal_mean_free_paths": {"xx": -103.0, "xz": 0.183, "yy": -31.5, "zx": 0.02, "zz": -32.4, "mean": -55.6}, "equal_relaxation_times": {"xx": -123.0, "xz": 0.203, "yy": -82.3, "zx": 0.019, "zz": -81.1, "mean": -95.6}}, "PBEsol": {"equal_mean_free_paths": {"xx": -66.3, "xz": 0.048, "yy": -11.3, "zx": 0.006, "zz": -24.4, "mean": -34.0}, "equal_relaxation_times": {"xx": -71.8, "xz": 0.014, "yy": -32.7, "zx": -0.001, "zz": -52.2, "mean": -52.2}}, "LAK": {"equal_mean_free_paths": {"xx": -122.0, "xz": 0.302, "yy": -59.5, "zx": 0.026, "zz": -29.6, "mean": -70.2}, "equal_relaxation_times": {"xx": -152.0, "xz": 0.35, "yy": -104.0, "zx": 0.028, "zz": -75.8, "mean": -111.0}}, "HSE06": {"equal_mean_free_paths": {"xx": -155.0, "xz": 0.702, "yy": -63.1, "zx": 0.057, "zz": -29.3, "mean": -82.4}, "equal_relaxation_times": {"xx": -202.0, "xz": 1.22, "yy": -165.0, "zx": 0.107, "zz": -114.0, "mean": -160.0}}, "r²SCAN with spin–orbit coupling": {"equal_mean_free_paths": {"xx": -79.6, "xz": 0.115, "yy": -21.2, "zx": 0.02, "zz": -45.4, "mean": -48.7}, "equal_relaxation_times": {"xx": -127.0, "xz": 0.028, "yy": -89.7, "zx": 0.003, "zz": -125.0, "mean": -114.0}}}, "its_mean_for_equal_paths": {"sign": "All 5 methods with a value have it negative, though they share that assumption.", "range_across_methods_1e-10_m3_C": 48.4, "as_percent_of_their_mean_size": 83.0}, "from_that_mean": {"r²SCAN": {"sign": "as of electrons", "Hall_density_1e22_per_cm3": 0.112, "Hall_density_per_atom": 0.031, "Hall_mobility_for_each_nm_of_path_cm2_V_s": 3.91}, "PBEsol": {"sign": "as of electrons", "Hall_density_1e22_per_cm3": 0.183, "Hall_density_per_atom": 0.0507, "Hall_mobility_for_each_nm_of_path_cm2_V_s": 3.14}, "LAK": {"sign": "as of electrons", "Hall_density_1e22_per_cm3": 0.0889, "Hall_density_per_atom": 0.0245, "Hall_mobility_for_each_nm_of_path_cm2_V_s": 4.57}, "HSE06": {"sign": "as of electrons", "Hall_density_1e22_per_cm3": 0.0758, "Hall_density_per_atom": 0.0209, "Hall_mobility_for_each_nm_of_path_cm2_V_s": 4.04}, "r²SCAN with spin–orbit coupling": {"sign": "as of electrons", "Hall_density_1e22_per_cm3": 0.128, "Hall_density_per_atom": 0.0354, "Hall_mobility_for_each_nm_of_path_cm2_V_s": 2.87}}, "by_band_in_r²SCAN_for_equal_paths": {"about": "The bands near the Fermi level, upwards in energy, but for those with next to no part. Two that a screw axis sticks together on a face of the zone count as one.", "bands": [{"percent_of_the_conductivity": 0.0, "part_of_the_mean_Hall_coefficient_1e-10_m3_C": 0.183}, {"percent_of_the_conductivity": 45.6, "part_of_the_mean_Hall_coefficient_1e-10_m3_C": 52.9}, {"percent_of_the_conductivity": 54.3, "part_of_the_mean_Hall_coefficient_1e-10_m3_C": -109.0}]}, "magnetoresistance": {"about": "The rise of the resistivity in a field, in % and to no finer than 0.001, for equal paths. It depends only on the field times the path. A mean is over fields and currents along x, y and z. These values have no lab check.", "transverse_mean": {"r²SCAN": {"100 T nm": 5.3, "1000 T nm": 160.0}, "PBEsol": {"100 T nm": 4.9, "1000 T nm": 150.0}, "LAK": {"100 T nm": 5.2, "1000 T nm": 150.0}, "HSE06": {"100 T nm": 5.8, "1000 T nm": 160.0}, "r²SCAN with spin–orbit coupling": {"100 T nm": 4.3, "1000 T nm": 160.0}}, "longitudinal_mean": {"r²SCAN": {"100 T nm": 1.2, "1000 T nm": 15.0}, "PBEsol": {"100 T nm": 1.4, "1000 T nm": 18.0}, "LAK": {"100 T nm": 0.96, "1000 T nm": 11.0}, "HSE06": {"100 T nm": 0.88, "1000 T nm": 8.6}, "r²SCAN with spin–orbit coupling": {"100 T nm": 1.4, "1000 T nm": 20.0}}, "in_r²SCAN_at_100_T_nm": {"field along x": {"current along x": 0.34, "current along y": 0.75, "current along z": 9.0}, "field along y": {"current along x": 1.5, "current along y": 0.58, "current along z": 11.0}, "field along z": {"current along x": 4.7, "current along y": 5.0, "current along z": 2.8}}}, "Fermi_surface": {"r²SCAN": {"rho_lambda_1e-16_ohm_m2": {"xx": 84.7, "xz": -0.0056, "yy": 132.0, "zx": -0.0056, "zz": 575.0, "mean": 142.0}, "mean_speed_1e5_m_s": 2.61, "ballistic_conductance_1e15_S_m2": {"(001)": 0.0222, "(100)": 0.0734, "(010)": 0.0551, "(110)": 0.0591, "(101)": 0.0682, "(011)": 0.0539, "(111)": 0.0581}}, "PBEsol": {"rho_lambda_1e-16_ohm_m2": {"xx": 67.4, "xz": 0.00557, "yy": 99.3, "zx": 0.00557, "zz": 356.0, "mean": 108.0}, "mean_speed_1e5_m_s": 2.5, "ballistic_conductance_1e15_S_m2": {"(001)": 0.0326, "(100)": 0.0942, "(010)": 0.073, "(110)": 0.077, "(101)": 0.0876, "(011)": 0.0716, "(111)": 0.0758}}, "LAK": {"rho_lambda_1e-16_ohm_m2": {"xx": 90.3, "xz": -0.0275, "yy": 143.0, "zx": -0.0275, "zz": 706.0, "mean": 154.0}, "mean_speed_1e5_m_s": 2.77, "ballistic_conductance_1e15_S_m2": {"(001)": 0.019, "(100)": 0.0684, "(010)": 0.0508, "(110)": 0.0549, "(101)": 0.0634, "(011)": 0.0497, "(111)": 0.0539}}, "HSE06": {"rho_lambda_1e-16_ohm_m2": {"xx": 119.0, "xz": -0.0723, "yy": 190.0, "zx": -0.0723, "zz": 969.0, "mean": 204.0}, "mean_speed_1e5_m_s": 3.09, "ballistic_conductance_1e15_S_m2": {"(001)": 0.0141, "(100)": 0.0517, "(010)": 0.0381, "(110)": 0.0414, "(101)": 0.0479, "(011)": 0.0373, "(111)": 0.0406}}, "r²SCAN with spin–orbit coupling": {"rho_lambda_1e-16_ohm_m2": {"xx": 103.0, "xz": 0.0673, "yy": 153.0, "zx": 0.0673, "zz": 703.0, "mean": 170.0}, "mean_speed_1e5_m_s": 2.27, "ballistic_conductance_1e15_S_m2": {"(001)": 0.0186, "(100)": 0.0603, "(010)": 0.0467, "(110)": 0.0502, "(101)": 0.0561, "(011)": 0.0457, "(111)": 0.0493}}}, "at_0_K": {"Hall_coefficient_1e-10_m3_C": {"r²SCAN": {"equal_mean_free_paths": {"xx": -110.0, "xz": 0.259, "yy": -34.3, "zx": 0.023, "zz": -4.18, "mean": -49.5}, "equal_relaxation_times": {"xx": -196.0, "xz": 0.583, "yy": -120.0, "zx": 0.063, "zz": -52.2, "mean": -123.0}}, "PBEsol": {"equal_mean_free_paths": {"xx": -75.7, "xz": 0.158, "yy": -9.63, "zx": 0.026, "zz": -18.4, "mean": -34.6}, "equal_relaxation_times": {"xx": -98.1, "xz": -0.043, "yy": -42.6, "zx": -0.017, "zz": -47.7, "mean": -62.8}}, "LAK": {"equal_mean_free_paths": {"xx": -165.0, "xz": 0.438, "yy": -28.7, "zx": 0.026, "zz": 5.5, "mean": -62.7}, "equal_relaxation_times": {"xx": -185.0, "xz": 0.856, "yy": -122.0, "zx": 0.085, "zz": -53.4, "mean": -120.0}}, "HSE06": {"equal_mean_free_paths": {"xx": -60.1, "xz": -1.52, "yy": 61.7, "zx": -0.196, "zz": 63.4, "mean": 21.7}, "equal_relaxation_times": {"xx": -210.0, "xz": 1.96, "yy": -172.0, "zx": 0.21, "zz": -60.7, "mean": -147.0}}, "r²SCAN with spin–orbit coupling": {"equal_mean_free_paths": {"xx": -79.2, "xz": -0.017, "yy": 77.0, "zx": 0.031, "zz": 19.1, "mean": 5.63}, "equal_relaxation_times": {"xx": -170.0, "xz": -0.424, "yy": -88.6, "zx": -0.056, "zz": -135.0, "mean": -131.0}}}, "largest_change_of_a_component_with_finer_meshes_and_sheets_in_r²SCAN": {"equal_mean_free_paths": {"1e-10_m3_C": 0.88, "percent_of_the_largest_component": 0.8}, "equal_relaxation_times": {"1e-10_m3_C": 0.26, "percent_of_the_largest_component": 0.1}}}, "copper_calculated_likewise": {"Hall_coefficient_at_295_K_1e-10_m3_C": {"with_the_phonons'_scattering": {"r²SCAN": -0.399, "PBEsol": -0.389, "RPBE": -0.477}, "equal_mean_free_paths": {"r²SCAN": -0.357, "PBEsol": -0.358, "LAK": -0.35, "HSE06": -0.375}, "equal_relaxation_times": {"r²SCAN": -0.452, "PBEsol": -0.453, "LAK": -0.444, "HSE06": -0.472}}, "transverse_magnetoresistance_at_100_T_nm_percent": {"r²SCAN": 0.027, "PBEsol": 0.027, "LAK": 0.027, "HSE06": 0.028}}, "structure_in_r²SCAN": {"conventional_cell": {"lengths_A": [6.3488, 3.4936, 14.9395], "angles_deg": [90.0, 89.95, 90.0]}, "primitive_vectors_A": [[6.3488, 0.0, 0.0], [0.0, 3.4936, 0.0], [0.0131, 0.0, 14.9395]], "fractional_sites": [["Mo", 0.1804, 0.25, 0.4934], ["Mo", 0.8196, 0.75, 0.5066], ["Mo", 0.6803, 0.25, 0.0066], ["Mo", 0.3197, 0.75, 0.9934], ["Te", 0.0717, 0.25, 0.0979], ["Te", 0.9283, 0.75, 0.9021], ["Te", 0.421, 0.25, 0.8627], ["Te", 0.579, 0.75, 0.1373], ["Te", 0.5721, 0.25, 0.4021], ["Te", 0.4279, 0.75, 0.5979], ["Te", 0.9204, 0.25, 0.6373], ["Te", 0.0796, 0.75, 0.3627]]}, "notes_on_the_results": {"doubts": ["In LAK, HSE06 and r²SCAN with spin–orbit coupling its Fermi surface is small, so a slight shift of its bands or slight doping could change these values greatly.", "In r²SCAN its ρλ differs 6.8-fold between directions, so a polycrystal's Hall coefficient can lie far from this mean."]}, "run_times": ["r²SCAN relaxation of the crystal, with a search for lower electronic states, in our DFT code (12 atoms): 542 s on 32 vCPUs (Intel Xeon).", "r²SCAN Fermi sheets at 295 K, with their orbits in a magnetic field, in our DFT code (12 atoms): 215 s on 16 vCPUs (Intel Xeon).", "r²SCAN Fermi sheets at 0 K, with their orbits in a magnetic field, in our DFT code, 2 runs (12 atoms): 103 to 157 s each on 16 vCPUs (Intel Xeon).", "PBEsol Fermi sheets at 295 K, with their orbits in a magnetic field, in our DFT code (12 atoms): 460 s on 16 vCPUs (Intel Xeon).", "PBEsol Fermi sheets at 0 K, with their orbits in a magnetic field, in our DFT code (12 atoms): 65 s on 16 vCPUs (Intel Xeon).", "LAK Fermi sheets at 295 K, with their orbits in a magnetic field, in our DFT code (12 atoms): 202 s on 16 vCPUs (AMD EPYC).", "LAK Fermi sheets at 0 K, with their orbits in a magnetic field, in our DFT code (12 atoms): 43 s on 16 vCPUs (AMD EPYC).", "HSE06 Fermi sheets at 295 K, with their orbits in a magnetic field, in our DFT code (12 atoms): 167 s on 16 vCPUs (AMD EPYC).", "HSE06 Fermi sheets at 0 K, with their orbits in a magnetic field, in our DFT code (12 atoms): 156 s on 16 vCPUs (Intel Xeon).", "r²SCAN with spin–orbit coupling Fermi sheets at 295 K, with their orbits in a magnetic field, in our DFT code (12 atoms): 176 s on 16 vCPUs (AMD EPYC).", "r²SCAN with spin–orbit coupling Fermi sheets at 0 K, with their orbits in a magnetic field, in our DFT code (12 atoms): 187 s on 16 vCPUs (Intel Xeon)."]}